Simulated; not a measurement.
{"formula": "Zr", "space_group": "P6_3/mmc", "property": "barrier to an atom's migration", "of": {"atom": "Zr", "mechanism": "vacancy", "path": "the easiest"}, "method": {"name": "r²SCAN in a supercell, on paths from nudged elastic bands in the learned potential PET-MAD", "program": "The DFT code, with UPET 0.3.1 and ASE 3.30 for the paths", "known_error": "For vacancies in eight pure metals in our tests, plain r²SCAN missed measured barriers by 0.12 eV on average."}, "notes": ["The barrier is the least energy, above the lowest form of one isolated vacancy, at which the hops that were found join into an endless path. The energy to make the vacancy, its binding to other defects, and zero-point motion are left out.", "The supercell has 48 atoms and repeats every 10.3 Å, with the crystal's lattice held. The vacancy is neutral, since the crystal is a metal.", "The potential's own values and the size corrections come from structures that the learned potential PET-MAD relaxed and DFT didn't. The potential was trained on r²SCAN.", "Each energy has its own size correction, for the strain between the defect and its periodic copies, which the potential finds in a cell of 288 atoms.", "Fixed settings of the search for hops, unless a run says otherwise: BFGS relaxes the defect's forms to 0.015 eV/Å or for 150 steps, whichever comes first. A band starts with 5 to 9 images between its ends, and has springs of 1 eV/Å² and the improved tangent. FIRE moves it to 0.3 eV/Å or for 25 steps, and then, with its top image climbing and looser limits for the others, to 0.04 eV/Å or for 80 steps. A band that passes a resting place is split there. A top image that hasn't settled is then moved on its own, by BFGS. A hop is given up if its ends relax to other places, if over 0.12 eV/Å is left on its top image, or if an atom jumps over 2.2 Å between images. In a larger cell BFGS relaxes each form and saddle to 0.01 eV/Å or for 110 steps, with a saddle kept from moving along its band. Any band still running 120 minutes into the search is stopped, and so is any relaxation at 180 minutes.", "Fixed settings of DFT's correction of a hop: it takes up to 10 quasi-Newton steps, which start from the potential's force constants and move no atom over 0.2 Å. They end once the next is predicted to change the energy by under 0.02 eV, or 0.06 after the last that is allowed, and that change is added. A saddle whose first forces reach 0.15 eV/Å (rms) is also tested by a step off it."], "caution": "Some of these results are doubtful; see the notes after them.", "structure": {"cell": {"a": 3.246, "c": 5.153}, "sites": [["Zr", "2c", "1/3", "2/3", 0.25]], "relaxed_in": "r²SCAN", "starting_structure": "a measured one from the Crystallography Open Database"}, "values": {"barrier_eV": 0.68, "path_crosses_the_crystal": "in the ab plane", "hops_calculated_in_DFT": [{"between": "two Zr sites", "length_Å": 3.25, "direction": "along a", "saddle_above_the_lowest_form_eV": 0.68}], "neighbours_of_the_moving_atom": {"at_the_limiting_saddle": "6 Zr at 2.79 to 3.23 Å", "nearest_other_atom_there": "Zr at 3.50 Å", "nearest_Zr_there_had_they_not_moved": "2.52 to 3.28 Å", "nearest_Zr_when_it_is_on_its_lattice_site": "12 at 3.19 to 3.25 Å"}, "size_correction_in_the_barrier_eV": -0.05, "by_the_learned_potential_alone": {"barrier_eV": 0.55, "energies_along_the_limiting_hop_without_size_correction_eV": [0.0, 0.08, 0.4, 0.6, 0.58, 0.59, 0.39, 0.08, 0.0], "limiting_hop_bows_by_Å": 0.3}}, "ground_state": {"method": "r²SCAN", "program": "dft", "energy_above_hull_meV_per_atom": 12, "magnetic_order": "none"}, "notes_on_the_results": {"notes": ["For the vacancy, DFT's energy is that of a structure which the potential relaxed and DFT didn't, since DFT's forces on it were already small.", "On the potential's vacancy and saddle, r²SCAN found forces of 0.09 eV/Å (rms). Relaxing the saddle in r²SCAN moved atoms by up to 0.07 Å. That took 1 step for the saddle.", "Joining hops into one network in all three directions takes 0.79 eV, by a calculation that rests partly on structures which only the potential relaxed.", "In the supercell the potential has 0.60 eV for the saddle that limits its own easiest path, and on the same structures, with no atom moved, a second potential, PET-OMat, has 0.56 eV.", "The search follows a limited number of forms and hops, and can miss a lower path. Of 3 candidate hops, 2 were followed to a saddle.", "The remaining notes are on the crystal's structure and ground state.", "r²SCAN puts another form of this element lower, and its energy above the hull is measured from that."]}, "run_times": {"this_property": ["The learned potential PET-MAD, relaxations and nudged elastic bands for a vacancy's hops (47 atoms, at least 2 paths, minima and saddles relaxed again with 287 atoms): 57 s on 16 vCPUs (AMD EPYC).", "The learned potential PET-MAD, finite-difference Hessian to precondition DFT's steps, 2 runs (47 atoms): 33 to 37 s each on 4 vCPUs (AMD EPYC).", "r²SCAN single point, 3 runs (47 atoms, 4×4×4 k-mesh): 41 s to 2.6 min each on 16 vCPUs (AMD EPYC), summing to 5.1 min.", "Together these used 1.7 vCPU-hours."]}}